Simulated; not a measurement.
{"formula": "Sc6FeSb2", "space_group": "P-62m", "property": "phonon-limited electrical resistivity", "method": {"name": "An attempt at harmonic phonons and their coupling to each spin's electrons by linear response in PBEsol, without spin–orbit coupling", "program": "dft", "known_error": "It leaves out magnons and disorder of the spins, and in our tests it gave 0.24 to 0.79 times the measured resistivities of seven magnets that are ordered at 300 K, and Fe's current a polarisation of 21%, against 77% measured in a film (arXiv:2412.20531)."}, "notes": ["It's in PBEsol since we don't run r²SCAN's linear response on magnets.", "The remaining notes are on the crystal's structure and ground state.", "r²SCAN puts the magnetic metals Cr, Fe and Co too low in energy beside many of their compounds, so one that has been made can seem unstable, most of all where that element is among its competing phases.", "r²SCAN can give a metal moments that are too large, or that the real one lacks, and can choose the wrong order."], "values": {"resistivity_300K_microohm_cm": null}, "structure": {"cell": {"a": 7.645, "c": 3.948}, "sites": [["Sc", "3f", 0.3914, 0, 0], ["Sc", "3g", 0.7636, 0, 0.5], ["Fe", "1a", 0, 0, 0], ["Sb", "2d", "1/3", "2/3", 0.5]], "relaxed_in": "r²SCAN", "starting_structure": "a measured one from the Crystallography Open Database"}, "ground_state": {"method": "r²SCAN", "program": "dft", "energy_above_hull_meV_per_atom": 19, "magnetic_order": "ferromagnetic"}, "notes_on_the_results": {"notes": ["No value is given. PBEsol loses its moments, so the response would be of another state than the ground state's. Either state may be the real one."]}, "run_times": {"this_property": ["PBEsol single point, 3 runs (9 atoms): from 14 s (54 k-points, spin-polarised) to 56 s (637 k-points, spin-polarised) on 4 vCPUs (AMD EPYC), summing to 90 s.", "PBEsol relaxation (9 atoms, 250 k-points, spin-polarised, 7 steps): 25 s on 16 vCPUs (AMD EPYC).", "Together these used 13 vCPU-minutes."]}}